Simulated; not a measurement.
{"material": "amorphous Ge₂₈As₂₂Se₃₆Te₁₄", "family": "selector and phase-change alloys", "design": {"base": "Se", "second": "As", "second_percent": 22, "third": "Ge", "third_percent": 28, "fourth": "Te", "fourth_percent": 14}, "nominal_atomic_percent": {"As": 22.0, "Ge": 28.0, "Se": 36.0, "Te": 14.0}, "method": "One cell of this glass, which learned potentials quenched from the melt and DFT then relaxed. One cell's values scatter about the glass's. The melts were cooled under a load, which was chosen to bring six trial glasses near their measured densities. So fast a quench leaves more disorder than a real glass has, and the composition may really crystallise or unmix. VASP then calculated the cells in r²SCAN+rVV10 at one k-point, without spin. A cell counts as relaxed if no force is over 0.15 eV/Å. A learned potential proposes how the ions follow a strain or a field, and directions in which it slides are pinned. That can leave one cell's modulus a fifth too high. The moduli are Voigt's averages, an upper bound. Neighbours are counted within 0.4 Å of the sum of their covalent radii but not across four-membered rings, and their means are over the atoms. The mean bond length averages each kind of bond's median. The formation energy is from the elements' crystals and molecules, whose runs had their own cutoff and k-meshes, with no correction. The electrons' responses are plain r²SCAN's. The spectrum is of independent electrons on a finer mesh, with the empty bands raised by HSE06's shift. Tauc's line is fitted where α is 100,000 to 400,000 per cm. The index is at 1550 nm, from that spectrum alone. The index leaves out the defects' absorption, below the Tauc gap or under 0.25 eV in r²SCAN. A nearly gapless cell's index can be a fifth from the others'.", "check_against_measurements": {"summary": "Against measurements on chalcogenide films and glasses, this method's mean error, and its root-mean-square error in a change, were: density 3% low and 4% (32 cases, and 1 with no value); Young's modulus 14% low and 20% (32 cases); index 7% high and 11% (18 cases); dielectric constant κ 4% high and 24% (8 cases, and 2 with no value); Tauc gap 22% low and 29% (27 cases). Over amorphous materials of all sorts, they were 1% high and 2% for 50 bond lengths, and 1% high and 13% for 53 coordination numbers. Between like materials the Tauc gap did no better than predicting no change. There were too few cases to judge dielectric constant κ. No formation energy or thermal conductivity was compared.", "properties": {"density": {"bar": "met", "least_change_taken_as_resolved": "10%"}, "Young's modulus": {"bar": "missed, with an error in a change of 20%, against a bar of 13% and 44% for predicting no change", "least_change_taken_as_resolved": "22%"}, "refractive index": {"bar": "missed, with an error in a change of 11%, against a bar of 3.5% and 22% for predicting no change", "least_change_taken_as_resolved": "13%"}, "mean bond length": {"bar": "missed, with an error in a change of 2.7% among films, against a bar of 2% and 22% for predicting no change", "least_change_taken_as_resolved": "4%"}, "mean coordination number": {"bar": "missed, with an error in a change of 13% (15% among films), against a bar of 10% and 69% for predicting no change", "least_change_taken_as_resolved": "17%"}}, "failed": {"Tauc gap, between like materials": "an error in a change of 29%, against a bar of 9% and 24% for predicting no change"}}, "atoms_in_the_cell": {"As": 22, "Ge": 28, "Se": 36, "Te": 14}, "density_g_per_cm3": 4.769, "youngs_modulus_gpa": 25.918, "mean_coordination": 2.78, "mean_bond_length_angstrom": 2.474, "formation_energy_ev_per_atom": -0.056, "static_dielectric_constant": 15.156, "refractive_index": 3.26, "tauc_gap_ev": 0.99, "bulk_modulus_gpa": 19.247, "shear_modulus_gpa": 10.16, "electronic_dielectric_constant": 9.546, "hse06_gap_between_levels_at_gamma_ev": 1.278, "failures": [], "structure_from_the_learned_potential": {"cubic_cell_side_angstrom": 14.275, "positions_angstrom": {"As": [[6.84, 12.281, 5.089], [12.957, 5.128, 10.228], [7.05, 0.68, 10.115], [11.402, 12.494, 8.0], [3.233, 5.499, 1.65], [3.871, 2.998, 9.292], [0.931, 5.899, 11.014], [3.476, 3.228, 0.801], [8.48, 11.954, 1.556], [1.966, 3.378, 13.11], [12.125, 11.689, 0.454], [0.145, 3.088, 0.515], [3.173, 1.134, 7.791], [13.881, 2.927, 9.547], [0.58, 10.525, 2.124], [7.008, 8.246, 8.86], [8.896, 13.822, 11.483], [8.76, 1.126, 13.446], [13.608, 0.237, 7.124], [1.797, 1.891, 2.039], [6.853, 8.643, 3.073], [10.9, 0.806, 0.433]], "Ge": [[9.872, 4.01, 5.367], [6.688, 14.098, 6.763], [1.274, 9.58, 4.325], [2.75, 13.148, 4.073], [13.352, 10.778, 12.734], [12.881, 13.788, 10.689], [1.761, 9.397, 12.039], [0.801, 5.064, 1.821], [8.363, 6.488, 0.617], [5.998, 3.055, 0.771], [9.825, 7.699, 5.588], [1.842, 0.936, 12.796], [6.346, 5.866, 9.423], [4.772, 9.692, 3.863], [8.898, 1.071, 6.388], [1.693, 4.207, 9.401], [14.025, 12.473, 5.722], [8.862, 11.431, 6.141], [0.617, 7.59, 9.164], [9.257, 7.112, 9.255], [7.351, 13.775, 0.378], [10.387, 6.121, 12.608], [13.606, 3.754, 7.148], [4.537, 8.068, 11.376], [13.179, 6.848, 3.645], [6.445, 6.324, 3.721], [5.379, 0.403, 11.881], [11.57, 3.073, 3.613]], "Se": [[11.964, 4.387, 12.301], [8.439, 2.206, 4.395], [8.523, 4.867, 9.597], [13.883, 8.454, 12.309], [10.484, 7.962, 11.1], [2.787, 8.975, 9.864], [11.017, 7.261, 7.586], [5.849, 12.71, 13.112], [4.88, 5.758, 11.331], [5.42, 10.591, 6.015], [1.928, 11.39, 5.899], [3.151, 0.034, 11.033], [13.87, 8.266, 5.412], [10.713, 3.053, 1.321], [2.325, 14.258, 0.688], [6.594, 9.204, 11.039], [14.058, 7.199, 1.454], [10.64, 7.153, 0.452], [13.777, 0.323, 12.751], [6.129, 13.133, 8.842], [13.966, 4.579, 3.928], [8.079, 5.088, 2.533], [10.451, 2.587, 7.333], [0.396, 13.614, 9.073], [10.37, 13.37, 5.85], [12.491, 9.954, 2.089], [8.2, 5.251, 12.898], [3.085, 8.082, 4.367], [10.81, 6.748, 3.606], [9.811, 9.886, 4.641], [3.472, 8.555, 13.442], [5.752, 2.585, 12.629], [12.065, 11.54, 10.863], [12.731, 1.132, 4.064], [12.638, 10.852, 6.78], [1.292, 11.653, 12.464]], "Te": [[4.322, 4.761, 3.935], [5.936, 0.743, 2.109], [10.265, 13.592, 2.553], [7.555, 6.412, 6.086], [9.312, 10.972, 8.649], [1.201, 1.899, 6.112], [9.792, 10.991, 13.778], [1.41, 5.68, 7.24], [10.743, 0.952, 10.203], [6.591, 8.392, 0.514], [0.074, 12.949, 3.054], [4.836, 1.34, 5.777], [3.943, 11.505, 2.255], [5.086, 4.577, 7.587]]}}, "structure_relaxed_by_dft": {"cubic_cell_side_angstrom": 14.25, "positions_angstrom": {"As": [[6.887, 12.13, 4.976], [13.175, 5.411, 10.169], [6.639, 0.368, 9.967], [11.446, 12.492, 8.256], [3.424, 5.618, 1.519], [3.88, 2.736, 9.152], [1.166, 6.083, 10.995], [3.544, 3.349, 0.611], [8.081, 11.648, 1.588], [2.032, 3.464, 12.884], [11.945, 11.656, 0.689], [0.209, 3.446, 0.357], [2.734, 1.134, 7.56], [14.074, 3.282, 9.302], [0.805, 10.898, 2.565], [7.011, 8.141, 8.742], [8.584, 13.528, 11.279], [8.377, 0.768, 13.283], [13.108, 1.074, 5.801], [1.772, 2.144, 1.888], [6.931, 8.484, 2.931], [10.486, 0.381, 0.338]], "Ge": [[10.089, 4.107, 5.355], [6.548, 13.957, 6.62], [1.366, 9.459, 4.553], [3.374, 12.513, 5.018], [13.204, 10.799, 12.931], [12.58, 14.037, 10.815], [1.758, 9.508, 12.17], [0.939, 5.402, 1.68], [8.458, 6.224, 0.549], [6.095, 2.953, 0.523], [9.861, 7.791, 5.534], [1.646, 1.026, 12.746], [6.351, 5.698, 9.217], [4.863, 9.509, 3.779], [8.698, 1.136, 7.03], [1.999, 4.424, 9.343], [0.451, 12.47, 6.819], [8.909, 11.48, 6.2], [0.908, 7.768, 9.077], [9.253, 7.074, 9.177], [6.979, 13.499, 0.341], [10.373, 5.951, 12.423], [13.856, 4.428, 7.087], [4.559, 8.071, 11.329], [13.192, 6.963, 3.636], [6.483, 6.204, 3.656], [4.997, 0.172, 11.761], [10.828, 2.772, 3.377]], "Se": [[12.03, 4.333, 12.0], [8.559, 2.136, 4.708], [8.62, 4.797, 9.488], [13.846, 8.545, 12.221], [10.359, 7.935, 11.089], [2.879, 9.285, 9.98], [11.028, 7.29, 7.539], [5.277, 12.541, 13.18], [4.764, 5.723, 11.063], [5.715, 10.246, 5.924], [2.137, 10.567, 6.504], [2.75, 14.213, 10.919], [13.8, 8.24, 5.504], [10.202, 2.699, 1.077], [2.075, 0.113, 0.685], [6.68, 9.051, 11.002], [14.121, 7.564, 1.52], [10.765, 6.765, 0.368], [13.509, 0.745, 12.793], [5.713, 12.87, 8.586], [14.138, 4.777, 3.742], [8.064, 4.871, 2.474], [11.663, 2.709, 6.802], [13.947, 14.047, 8.911], [10.297, 13.508, 6.182], [12.652, 10.36, 2.613], [8.214, 5.003, 12.791], [3.14, 7.906, 4.142], [10.824, 6.72, 3.619], [9.941, 9.981, 4.653], [3.528, 8.544, 13.441], [5.517, 2.379, 12.396], [11.796, 11.788, 11.243], [12.552, 1.145, 3.454], [12.77, 11.004, 6.975], [1.196, 11.663, 12.927]], "Te": [[4.333, 4.662, 3.791], [5.881, 0.786, 2.111], [9.778, 13.32, 2.571], [7.621, 6.428, 5.994], [9.211, 10.871, 8.669], [1.271, 2.604, 5.837], [9.763, 10.359, 0.014], [2.248, 6.118, 7.361], [10.307, 0.997, 10.242], [6.73, 8.18, 0.355], [0.873, 13.105, 4.006], [4.53, 1.145, 5.575], [4.06, 11.563, 2.493], [5.507, 3.901, 7.452]]}}, "run_times": ["melt and quench on a learned NEP in LAMMPS, and an anneal on PET-MAD-S 1.6, 6 runs (100 atoms): 1,270 to 1,342 s each on 4 vCPUs (AMD EPYC).", "r²SCAN+rVV10 relaxation in VASP, 6 runs (100 atoms): 810 to 2,263 s each on 16 vCPUs (AMD EPYC).", "r²SCAN response to a field in VASP, 4 runs (100 atoms): 1,163 to 3,202 s each on 16 vCPUs (AMD EPYC, Intel Xeon).", "r²SCAN+rVV10 force constants in VASP, 4 runs (100 atoms): 345 to 596 s each on 16 vCPUs (AMD EPYC, Intel Xeon).", "r²SCAN+rVV10 elastic constants in VASP, 6 runs (100 atoms): 570 to 1,208 s each on 16 vCPUs (AMD EPYC, Intel Xeon).", "HSE06 levels in VASP, 4 runs (100 atoms): 170 to 384 s each on 16 vCPUs (AMD EPYC, Intel Xeon).", "r²SCAN optical spectrum in VASP, 4 runs (100 atoms): 355 to 652 s each on 16 vCPUs (AMD EPYC, Intel Xeon)."]}